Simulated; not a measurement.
{"formula": "Sr2CoMoO6", "space_group": "C2/m", "property": "core-level shift in X-ray photoemission", "of": {"line": "Mo 3d", "reference": "molybdenum, in space group 229"}, "method": {"name": "r²SCAN without a U or spin–orbit coupling, with a core electron taken out of one atom in a supercell of 60 atoms, and the valence electrons relaxed (ΔSCF). Our own script subtracts the reference crystal's result", "program": "VASP 6.6.1, with our DFT code and pydefect 0.10.1 for a charged supercell's images", "known_error": "Our only tests on magnets were ten lines of Fe, Co, Ni, NiO, Co₃Sn₂S₂, CuBi₂O₄ and VN (to which r²SCAN gives moments), of which divalent Cu's lay 1.5 eV below the measured one, and the others from 0.7 below to 0.4 above, while in ionic oxides without moments most lines were about 1 eV too high."}, "notes": ["The hole leaves the supercell charged. The screening part includes a correction of +0.39 eV for its periodic images, with the electrons' permittivity of 5.9 that our DFT code gives in PBEsol+U.", "Counted from the valence band's top, as the known error's measurements of such crystals are too, a shift tells as much of that top as of the atom's charge. Counted from the Fermi level, as most spectra are, the line would lie higher by up to that top's real distance from the conduction band. The top is r²SCAN's, whose error differs between kinds of state, so a small shift between two crystals with unlike tops may be the functional's.", "A positive shift is a higher binding energy than the reference's. The initial-state part is from the level's depth in the ground state, and the screening part is positive where the hole is screened less well than in the reference. Satellites, vibrations and surfaces are left out.", "The level's depth is from the crystal's own cell, and the screening part from two runs of the supercell with the same settings, with the hole and without. There the hole's atom is a species of its own, and the others may have softer PAW files.", "The reference was calculated at its measured structure.", "The remaining notes are on the crystal's structure and ground state.", "In our tests on oxides, the gap in r²SCAN with a U missed measured ones by 0.5 eV on average, and was about as often too wide as too narrow.", "r²SCAN+U can choose the wrong magnetic order, or give one to a crystal that really has none.", "With a U, an order of the d orbitals can distort a crystal far more than it really does."], "values": {"binding_energy_from_the_valence_band_top_eV": 231.17, "binding_energy_shift_eV": 3.27, "initial_state_part_eV": 2.45, "screening_part_eV": 0.82, "counted_from": "the valence band's top", "reference_counted_from": "the Fermi level"}, "structure": {"cell": {"a": 9.689, "b": 5.58, "c": 5.632, "beta": 125.52}, "sites": [["Sr", "4i", 0.2512, 0, 0.7553], ["Co", "2a", 0, 0, 0], ["Mo", "2d", 0, 0.5, 0.5], ["O", "4i", 0.2602, 0, 0.3149], ["O", "8j", 0.0289, 0.2593, 0.7677]], "relaxed_in": "r²SCAN+U (U = 2.3 eV on Co and 2.7 eV on Mo)", "starting_structure": "a calculated one from the Materials Project"}, "ground_state": {"method": "r²SCAN+U", "program": "our DFT code", "energy_above_hull_meV_per_atom": 0, "magnetic_order": "antiferromagnetic"}, "notes_on_the_results": {"notes": ["The spins were started in the crystal's antiferromagnetic order, but without its U. The reference, molybdenum, is calculated with no moments allowed, so any shift includes what the moments themselves do.", "The remaining notes are on the crystal's structure and ground state.", "The crystal's relaxation began in space group Fm-3m with 10 atoms in the primitive cell, and didn't keep that symmetry."]}, "run_times": {"this_property": ["Our DFT code, PBEsol+U DFPT permittivity and Born charges with their ground state (20 atoms, 147 k-points, further k-points of its own for the field's response, spin-polarised): 5.0 min on 16 vCPUs (AMD EPYC).", "pydefect, image-charge correction: 2 s on 4 vCPUs (Intel Xeon).", "Its runs, timed or not, include those on its reference."]}}